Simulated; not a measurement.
{"material": "Fm-3m Pb(110) on R-3m PdCoO₂(01-12)", "family": "joints between two conductors", "design": {"substrate": "PdCoO2", "film": "Pb", "fit": 1}, "method": "One abrupt interface between two stoichiometric slabs in vacuum, at 0 K, with the film strained to the substrate. Indices are on the axes of each space group's standard setting. Each crystal was relaxed beforehand in r²SCAN+rVV10 in VASP. The learned potential PET-MAD ranked its faces and endings, and with D3 chose the arrangement, and but for magnetic metals and some other magnets set the film's thinning and inner displacements and each slab's far face, which DFT holds as they are. r²SCAN+rVV10 in our DFT code (PAW, 480 eV, dipole correction) relaxed up to 6 Å on each side of the interface, and the same atoms of each slab alone, for up to three pairs of endings. The values are those of the pair with the highest work of separation less the cost of its two cuts, which is the potential's less what the bare slabs gain in DFT.", "check_against_measurements": {"summary": "The works were compared with published values for 30 pairs. The 6 pairs of solid elements, whose values rest on estimated surface energies, were 0.27 J/m² off (root mean square), but the 24 of a metal on a carbide, nitride or boride, mostly measured as liquid drops and then raised by 28% (the median by which the solid metals' calculated surface energies exceed their liquids' measured surface tensions), were 1.3 J/m² too high on average, and their differences hardly beat predicting none (1.15 against 1.26 J/m²). The work functions of 41 faces, nearly all of elements, were 0.31 eV off, and 0.11 eV too low on average. Works between other compounds, and the distance, are unchecked. About a fifth of the library was added after this comparison: most of its magnets, ordered alloys and semimetals, every crystal of over 24 atoms, and those with Pr, Nd or a noble gas.", "properties": {"work of separation": {"bar": "missed, with an error in a change of 1.18 J/m², against a bar of 0.45 and 1.44 for predicting no change", "least_change_taken_as_resolved": "1.45 J/m²"}, "contact potential": {"bar": "missed, with an error in a change of 0.41 eV, against a bar of 0.30 and 0.82 for predicting no change", "least_change_taken_as_resolved": "0.45 eV"}}}, "warnings": ["Nothing tests how far the two crystals would react in time, or whether this interface could be grown. Other faces, endings or oxygen contents can give very different values."], "caution": "Some of these results are doubtful; see the notes after them.", "substrate": {"formula": "PdCoO2", "space_group": "R-3m", "lattice_lengths_A": [2.817, 2.817, 17.74], "face": "(01-12)", "cells_in_the_ending": 1, "outer_planes_before_relaxing": "O, PdCo at 0.5 Å, O at 1.1 Å, O at 2.4 Å", "on_the_relaxed_bare_face": "each element's outermost atom lies at a depth of 0.0 Å for O, 0.5 Å for Co and 0.6 Å for Pd", "bare_work_function_eV": 5.07}, "film": {"formula": "Pb", "space_group": "Fm-3m", "lattice_lengths_A": [4.963, 4.963, 4.963], "face": "(110)", "cells_in_the_ending": 1, "outer_planes_before_relaxing": "Pb, Pb at 1.8 Å", "note": "The lattice lengths are the unstrained crystal's, and the bare levels the strained film's.", "bare_work_function_eV": 3.85}, "fit": "3 cells of Pb(110) on 3 of PdCoO₂(01-12), with [1-1-2] along [01-1-1], in 51.8 Å² and 81 atoms; the film is strained by +0.9% and −1.7% in the plane and +0.6% along its normal", "values": {"work_of_separation_J_per_m2": 1.23, "shortest_distance_across_A": 2.39, "contact_potential_eV": -1.23}, "standard_errors": {}, "definitions": {"work_of_separation_J_per_m2": "The energy to part the interface into two relaxed slabs, with the film still strained.", "shortest_distance_across_A": "The shortest distance between an atom of the substrate and one of the film.", "contact_potential_eV": "The film's work function less the substrate's, on the bare faces that join."}, "search": ["the learned potential PET-MAD, with D3's dispersion, relaxed 32 placings, and has a work of separation of 1.28 J/m² for this one", "PdCoO₂ ends, before relaxing and in one cell of its face, in O, PdCo at 0.5 Å, O at 1.1 Å, O at 2.4 Å"], "other_endings": [], "bonding": "shortest distance across 2.39 Å (Pb–O, the film's atom first); contacts within 1.17 times their covalent radii and 0.7 Å of both atoms' shortest: Pb–O 3.9 per nm² at 2.39–2.44 Å, Pb–Co 5.8 per nm² at 2.64–3.04 Å, Pb–Pd 11.6 per nm² at 2.82–3.23 Å", "structure": {"cell_A": [[0.0, 6.133, 0.0], [-8.451, 0.0, 0.0], [0.0, 0.0, 35.84]], "symbols": "O Co Pd O O Co Pd O O Co Pd O O Co Pd O O Co Pd O O Co Pd O O Co Pd O O Co Pd O O Co Pd O O Co Pd O O Co Pd O O Co Pd O O Co Pd O O Co Pd O O Co Pd O Pb Pb Pb Pb Pb Pb Pb Pb Pb Pb Pb Pb Pb Pb Pb Pb Pb Pb Pb Pb Pb", "substrate_atoms": 60, "positions_from_the_learned_potential_A": [[-4.23, 2.37, 6.57], [-5.63, 3.41, 7.11], [-4.22, 0.48, 7.14], [-4.22, 4.63, 7.56], [-5.63, 3.05, 8.92], [-4.23, 4.19, 9.42], [-5.63, 1.12, 9.45], [-5.63, 5.32, 9.96], [-4.22, 3.7, 11.25], [-5.63, 4.84, 11.78], [-4.23, 1.77, 11.78], [-4.23, 5.98, 12.31], [-5.63, 4.36, 13.61], [-4.22, 5.5, 14.13], [-5.63, 2.43, 14.11], [-5.64, 0.5, 14.65], [-4.21, 5.02, 15.96], [-5.64, 0.03, 16.45], [-4.22, 3.05, 16.45], [-4.26, 1.12, 17.07], [-1.41, 2.37, 6.57], [-2.82, 3.41, 7.11], [-1.41, 0.48, 7.14], [-1.41, 4.63, 7.56], [-2.82, 3.05, 8.92], [-1.41, 4.19, 9.42], [-2.82, 1.12, 9.45], [-2.82, 5.32, 9.96], [-1.41, 3.7, 11.25], [-2.82, 4.84, 11.78], [-1.41, 1.77, 11.78], [-1.41, 5.98, 12.32], [-2.81, 4.37, 13.61], [-1.41, 5.51, 14.15], [-2.81, 2.43, 14.11], [-2.81, 0.52, 14.66], [-1.42, 5.03, 16.0], [-2.82, 0.05, 16.54], [-1.43, 3.07, 16.52], [-1.41, 1.14, 17.15], [-7.04, 2.37, 6.57], [-8.45, 3.41, 7.11], [-7.04, 0.48, 7.14], [-7.04, 4.63, 7.56], [-8.45, 3.05, 8.92], [-7.04, 4.19, 9.42], [-8.45, 1.12, 9.45], [-8.45, 5.32, 9.96], [-7.04, 3.7, 11.25], [0.0, 4.84, 11.78], [-7.04, 1.77, 11.78], [-7.04, 5.98, 12.31], [-0.01, 4.36, 13.61], [-7.05, 5.5, 14.14], [-0.01, 2.43, 14.12], [-0.0, 0.51, 14.68], [-7.05, 5.01, 15.97], [-0.0, 0.03, 16.55], [-7.03, 3.04, 16.44], [-7.02, 1.11, 17.07], [-5.86, 1.84, 29.27], [-5.87, 4.91, 27.78], [-5.86, 1.84, 25.94], [-5.86, 4.91, 24.21], [-5.95, 1.87, 22.4], [-5.81, 5.17, 20.67], [-5.58, 2.06, 18.88], [-0.23, 3.88, 29.27], [-0.23, 0.82, 27.78], [-0.23, 3.89, 25.94], [-0.23, 0.82, 24.21], [-0.11, 3.92, 22.21], [-0.64, 0.94, 19.38], [-8.31, 4.07, 18.73], [-3.04, 5.93, 29.27], [-3.05, 2.87, 27.78], [-3.05, 5.93, 25.94], [-3.05, 2.87, 24.21], [-2.93, 5.7, 22.29], [-2.95, 2.53, 21.01], [-3.13, 4.53, 18.64]], "relaxed_positions_A": [[-4.23, 2.37, 6.57], [-5.63, 3.41, 7.11], [-4.22, 0.48, 7.14], [-4.22, 4.63, 7.56], [-5.63, 3.05, 8.92], [-4.23, 4.19, 9.42], [-5.63, 1.12, 9.45], [-5.63, 5.32, 9.96], [-4.22, 3.7, 11.25], [-5.63, 4.84, 11.78], [-4.23, 1.77, 11.78], [-4.23, 5.98, 12.3], [-5.63, 4.35, 13.6], [-4.22, 5.5, 14.13], [-5.63, 2.42, 14.12], [-5.64, 0.49, 14.65], [-4.22, 5.0, 15.94], [-5.64, 0.01, 16.44], [-4.22, 3.04, 16.44], [-4.27, 1.1, 17.06], [-1.41, 2.37, 6.57], [-2.82, 3.41, 7.11], [-1.41, 0.48, 7.14], [-1.41, 4.63, 7.56], [-2.82, 3.05, 8.92], [-1.41, 4.19, 9.42], [-2.82, 1.12, 9.45], [-2.82, 5.32, 9.96], [-1.41, 3.7, 11.25], [-2.82, 4.84, 11.78], [-1.41, 1.77, 11.78], [-1.41, 5.98, 12.31], [-2.81, 4.35, 13.6], [-1.41, 5.5, 14.15], [-2.81, 2.42, 14.11], [-2.81, 0.51, 14.66], [-1.42, 5.0, 15.98], [-2.82, 0.01, 16.55], [-1.43, 3.02, 16.5], [-1.4, 1.1, 17.16], [-7.04, 2.37, 6.57], [-8.45, 3.41, 7.11], [-7.04, 0.48, 7.14], [-7.04, 4.63, 7.56], [-8.45, 3.05, 8.92], [-7.04, 4.19, 9.42], [-8.45, 1.12, 9.45], [-8.45, 5.32, 9.96], [-7.04, 3.7, 11.25], [0.0, 4.84, 11.78], [-7.04, 1.77, 11.78], [-7.04, 5.98, 12.3], [-0.01, 4.35, 13.6], [-7.05, 5.49, 14.13], [-0.01, 2.41, 14.12], [-0.0, 0.5, 14.67], [-7.04, 4.98, 15.95], [0.0, -0.02, 16.55], [-7.03, 3.01, 16.41], [-7.01, 1.08, 17.06], [-5.83, 1.79, 29.25], [-5.84, 4.86, 27.75], [-5.83, 1.79, 25.92], [-5.83, 4.86, 24.18], [-5.87, 1.9, 22.38], [-5.86, 5.18, 20.63], [-5.59, 2.09, 18.86], [-0.2, 3.83, 29.25], [-0.2, 0.77, 27.75], [-0.2, 3.84, 25.92], [-0.2, 0.77, 24.18], [-0.11, 3.87, 22.18], [-0.6, 0.84, 19.4], [-8.36, 4.0, 18.69], [-3.01, 5.88, 29.25], [-3.02, 2.82, 27.75], [-3.02, 5.88, 25.92], [-3.02, 2.82, 24.18], [-2.95, 5.67, 22.33], [-2.91, 2.54, 20.92], [-3.17, 4.63, 18.7]], "largest_force_eV_per_A": 0.023}, "notes_on_the_results": {"warnings": ["The joined cell has rearranged, moving an atom of Pb in Pb by 1.3 Å, and another search could end elsewhere."]}, "run_times": ["structure search with the learned potential PET-MAD and D3 (81 atoms): 148 s on 16 vCPUs (AMD EPYC).", "r²SCAN+rVV10 relaxation of a slab in our DFT code, 3 runs (21 to 81 atoms): 25 to 196 s each on 16 vCPUs (AMD EPYC).", "r²SCAN+rVV10 single point of a slab in our DFT code, 3 runs (21 to 81 atoms): 12 to 132 s each on 16 vCPUs (AMD EPYC)."]}